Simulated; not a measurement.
{"title": "HF adding across the Zr–N back bond (to *NH) of (*N)₂(*NH)ZrF, with H₂O as the proton's relay, on β-Si₃N₄(0001) with 6.0 NH₂ and 6.0 NH per nm²", "sort": "addition across a back bond", "process": "chemical etching, by neutral molecules or atoms in a vacuum, with no ions, light or solvent", "equation": "(*N)₂(*NH)ZrF + HF(g) + H₂O(g) → (*N)₂ZrF₂···*NH₂ + H₂O(g)", "notation": "A star marks an atom that is bound to the rest of the solid, a dot a dangling bond, and (g) one molecule or atom in the gas.", "surface": "β-Si₃N₄(0001) with 6.0 NH₂ and 6.0 NH per nm². Zr took the place of the reacting Si atom. On the reacting Zr atom, F took the place of NH₂. The reacting atom also has a dative bond to *NH, which the step's equation leaves out.", "molecules": ["HF, hydrogen fluoride", "H₂O, water"], "series": [{"series": "A molecule breaks one of a surface atom's bonds (the etchant: HF; the surface: β-Si₃N₄(0001) with 6.0 NH₂ and 6.0 NH per nm²; the site: 1; the bond: to *NH (a back bond); the atom's end groups: F; the atom's bonds to the solid: 3; the reacting element: Zr)", "what_changes": "the proton's relay", "here": "H₂O"}, {"series": "A molecule breaks one of a surface atom's bonds (the etchant: HF; the proton's relay: H₂O; the surface: β-Si₃N₄(0001) with 6.0 NH₂ and 6.0 NH per nm²; the site: 1; the bond: to *NH (a back bond); the atom's end groups: F; the atom's bonds to the solid: 3)", "what_changes": "the reacting element", "here": "Zr"}, {"series": "A molecule breaks one of a surface atom's bonds (the etchant: HF; the proton's relay: H₂O; the surface: β-Si₃N₄(0001) with 6.0 NH₂ and 6.0 NH per nm²; the site: 1; the atom's end groups at first: F; the reacting element: Zr; the kind of bond: one to the solid; the earlier steps' gas: HF)", "what_changes": "the number of earlier steps on that atom", "here": "0, (*N)₂(*NH)ZrF, bond to *NH (a back bond)"}], "method": {"slab": "The slab was cut from the bulk crystal, with five atomic planes. Its lowest layers are held at the bulk's places, and their cut bonds are capped with H. Its top was annealed with the learned potential PET-MAD-S 1.6, and r²SCAN+rVV10 then chose among several forms. For this record DFT relaxed all but the 60 held atoms of the slab's 157 (ZrSi₄₄N₆₈H₄₃F), in a periodic cell of 13.16 by 13.16 Å at 120° (1.50 nm²) that is 25 Å high. The cell's sides and the held atoms' places were set beforehand, with our DFT code, another plane-wave PAW code.", "dft": "Plane-wave PAW DFT in VASP 6.6.1, with a cutoff of 500 eV, the Γ point alone, Gaussian smearing of 0.01 eV and a dipole correction. Each gas is one molecule in a box, at the same cutoff. The PAW datasets are VASP's F_GW_new, H_GW, N_GW_new, O_GW_new, Si and Zr_sv_GW, whose projectors are applied in real space on slabs. Structures were converged on r²SCAN+rVV10's own forces, to 0.03 eV/Å unless a doubt says otherwise, by our optimiser, in which a learned potential only chooses the next point. Each energy is then a single point from a fresh start, with its total moment held at a whole number. Where a closed shell on a slab had orbitals that polarise easily, or a narrow gap, a start with opposed moments was tried too, and a triplet if that won, if the gap was narrow or, in r²SCAN+rVV10, if one atom had filled and empty levels close together. A molecule with a small gap was tried at other total moments. Other methods began from r²SCAN+rVV10's moments, and on a slab kept an open shell's total. The lowest state is given, and that search can miss a lower one. The values in HSE06-D3(BJ), rev-vdW-DF2 and RPBE are such single points on r²SCAN+rVV10's structures, and not those methods' own minima or saddles. RPBE has no dispersion term, so can put a state that dispersion binds, as it does a large adsorbed molecule, far too high. Short launches in RPBE start each run, seed its spins, and print the charges of r²SCAN+rVV10's orbitals, which they then hold still. Their energies and forces, of which VASP can warn, aren't used. HSE06's exact exchange is on VASP's coarser grid (PRECFOCK = Fast), which by an estimate puts about 1% of such cases off by 0.02 to 0.05 eV, or over 10% of a small value.", "search": "Paths were searched with the potential PET-MAD (PET-MAD-S 1.6, learned from r²SCAN without spin), with D3(BJ) added. From 1 choice of reacting atoms it relaxed 179 poses with the bonds half made, tried to climb from 26 of them to saddles, and drove the bonds from 16 other starts, and found 17 paths, repeats included. 3 of the lowest paths were then tried in DFT. The record gives one that runs downhill from the gas if there is one, and otherwise the lowest, preferring those without side reactions. Each saddle has a negative curvature in DFT, and was followed down on both sides. A lower path, or another reaction altogether, may exist. Any barrier between the gas and the path's start wasn't searched for in DFT. Beside those counts, a second search from 40 new starts, with another learned potential, offered DFT one further path. The lowest product was also sought by a second search, from new starts. Adsorbed forms were then sought again, by 347 relaxations on PET-MAD, this time also keeping those in which a proton passes to a base. Some began on the nearby NH₂ groups, which was only tried for hydrogen halides. DFT relaxed 4 of the new forms, which gave the adsorbed complex.", "clusters": "A value “on a cluster” is the slab's in HSE06-D3(BJ), plus the named method's less HSE06-D3(BJ)'s on H24F2N10OSi5Zr, which is cut from each structure around the reacting atoms, with H on its 14 cut bonds. A gas is its own cluster. Those runs are PySCF's, all-electron and scalar-relativistic (X2C), with density fitting and no counterpoise correction. The functionals are in x2c-TZVPPall with added diffuse functions, and the VV10 and rVV10 terms are evaluated on densities that were converged without them. Whatever the cluster leaves out, such as most of a molecule's binding by dispersion, stays the hybrid's. As a test of the cut, the change from r²SCAN+rVV10 to HSE06-D3(BJ) in the barrier differs by 0.07 eV between cluster and slab, or 13% of that value. In six steps of deposition, ωB97M-V's values on a cluster lay a mean 0.07 eV (6%) from its values on the whole slab in our DFT code, mostly binding more, and 0.19 eV (25%) for one adsorption.", "zero_point_terms": "They are harmonic, from the vibrations of 15 atoms at and around the reacting bonds, with all the others held. DFT's are from central differences of 0.03 Å, which soften the turning of an X–H, so that a free H₂'s or HF's reads up to about 200i cm⁻¹. "}, "known_errors": ["Where 17 saddles from the same search were set against experiments, mostly for small molecules on silicon and metals, r²SCAN+rVV10's energy from the gas was off by 0.38 eV on average (70% of their mean size), and too low in 16. Against seven measured activation energies of eliminations from silanes, halodisilanes and germanes in the gas, r²SCAN+rVV10 with zero-point terms was off by 0.18 eV on average (8%), and missed our mark on the changes between like reactions (0.28 eV off, or about 100% of their mean size). On those molecules ωB97M-V (7%) and CCSD(T) (5%) met our marks. The highest step of one atom's removal didn't predict the measured activation energies of eight whole etches of Si and SiO₂, and missed our mark. Three of those, all by halogens or their atoms, had a stage for which no path to a stable product was found, and the other five were off by 0.8 eV on average (about 80%). These checks, and any counts of repeated searches, are from calculations in our DFT code, another code. The quickest 26 of 28 steps that were searched afresh in both codes had the same sort of outcome, though in one a search found only a part of the path. Their r²SCAN+rVV10 barriers and other energies differed by a mean 0.018 eV (under 2%), and by at most 0.05 eV but for two reaction energies (0.13 and 0.28 eV), whose searches probably found different products. The other 2 weren't compared.", "In a random 44 steps with a whole barrier, a harder search from another seed moved that by a mean 0.04 eV (3%), and lowered no highest saddle by over 0.05 eV, but in two it found only a barrier 0.3 or 0.5 eV (5 or 48%) higher. Of eight with a partial or stray path, it lowered one by 1.05 eV (75% of those barriers' mean). Of 11 with no barrier, it gave a saddle in one. ", "Energies are electronic ones, extrapolated to no smearing, with no zero-point, thermal or entropy terms and no spin–orbit coupling. They hold for this slab and coverage, and the slab's size wasn't varied for this case.", "A lower adsorbed form may still lie nearby. "], "doubts": ["The crystal's own narrow channels run straight through the slab, to its held back."], "reacting_bonds": {"mechanism_searched": "The reacting Zr atom gains F, and its N gains H. The proton goes by way of H₂O, which takes it and gives up one of its own. The learned potential found no product in which those two stay apart, so they may keep a dative bond (···).", "site_and_mechanism": "by a relay", "bonds_to_form": ["Zr85–F158", "O160–H159", "N99–H161"], "bonds_to_break": ["F158–H159", "O160–H161"], "bonds_free_to_break_or_stay": ["Zr85–N99"]}, "outcome": "Two saddles were found on the path.", "values": [{"quantity": "barrier", "definition": "The energy of saddle 1 less that of the adsorbed complex. It's the path's largest rise from a minimum to a later saddle. The path itself starts 0.09 eV above the latter, and no barrier between those two was calculated. Each method takes its own largest such value, among the sound states that it calculated, so in ωB97M-V on a cluster it's from the path's start to saddle 1.", "eV": {"r²SCAN+rVV10": 0.51, "HSE06-D3(BJ)": 0.57, "rev-vdW-DF2": 0.6, "RPBE": 0.87, "ωB97M-V on a cluster": 0.51}, "agreement": "The slab's 3 methods with dispersion span 0.09 eV, or 18% of r²SCAN+rVV10's value.", "zero_point_term_to_add_eV": {"r²SCAN+rVV10": 0.02}}, {"quantity": "saddle's energy from the gas", "definition": "The energy of saddle 1 less that of the reactants apart. It's negative where the saddle lies below the gas's level.", "eV": {"r²SCAN+rVV10": -0.99, "HSE06-D3(BJ)": -0.76, "rev-vdW-DF2": -0.8, "RPBE": 0.15, "ωB97M-V on a cluster": -0.72}, "agreement": "The slab's 3 methods with dispersion agree on the sign, and span 0.23 eV, or 23% of r²SCAN+rVV10's value. RPBE, without dispersion, has the opposite sign to r²SCAN+rVV10.", "zero_point_term_to_add_eV": {"r²SCAN+rVV10": 0.14}}, {"quantity": "reverse barrier", "definition": "The energy of saddle 1 less that of the path's end. It's the largest such rise on the way back from the path's end. Each method takes its own largest such value, among the sound states that it calculated, so in RPBE it's from intermediate 1 to saddle 1.", "eV": {"r²SCAN+rVV10": 1.19, "HSE06-D3(BJ)": 1.09, "rev-vdW-DF2": 1.04, "RPBE": 1.05, "ωB97M-V on a cluster": 1.32}, "agreement": "The slab's 3 methods with dispersion span 0.15 eV, or 13% of r²SCAN+rVV10's value.", "zero_point_term_to_add_eV": {"r²SCAN+rVV10": -0.12}}, {"quantity": "adsorption energy", "definition": "The energy of the adsorbed complex less that of the reactants apart. It's negative where the gas binds, and includes a proton's move to a base. Only places near the reacting sites were searched.", "eV": {"r²SCAN+rVV10": -1.5, "HSE06-D3(BJ)": -1.33, "rev-vdW-DF2": -1.4, "RPBE": -0.72, "ωB97M-V on a cluster": -1.2}, "agreement": "The slab's 3 methods with dispersion agree on the sign, and span 0.17 eV, or 11% of r²SCAN+rVV10's value. RPBE, without dispersion, has the same sign as r²SCAN+rVV10.", "zero_point_term_to_add_eV": {"r²SCAN+rVV10": 0.12}}, {"quantity": "reaction energy", "definition": "The energy of the products apart less that of the reactants apart. It's negative where the step releases energy. The surface after was relaxed from this path's end, and may not be in its lowest form.", "eV": {"r²SCAN+rVV10": -1.77, "HSE06-D3(BJ)": -1.57, "rev-vdW-DF2": -1.57, "RPBE": -1.06, "ωB97M-V on a cluster": -1.7}, "agreement": "The slab's 3 methods with dispersion agree on the sign, and span 0.20 eV, or 11% of r²SCAN+rVV10's value. RPBE, without dispersion, has the same sign as r²SCAN+rVV10.", "zero_point_term_to_add_eV": {"r²SCAN+rVV10": 0.16}}, {"quantity": "reaction energy before anything leaves", "definition": "The energy of the path's end less that of the reactants apart.", "eV": {"r²SCAN+rVV10": -2.18, "HSE06-D3(BJ)": -1.84, "rev-vdW-DF2": -1.84, "RPBE": -0.77, "ωB97M-V on a cluster": -2.04}, "agreement": "The slab's 3 methods with dispersion agree on the sign, and span 0.34 eV, or 16% of r²SCAN+rVV10's value. RPBE, without dispersion, has the same sign as r²SCAN+rVV10.", "zero_point_term_to_add_eV": {"r²SCAN+rVV10": 0.26}}, {"quantity": "desorption energy of what leaves", "definition": "The energy of the products apart less that of the path's end. It includes the surface's relaxation afterwards, and no barrier to it was searched for.", "eV": {"r²SCAN+rVV10": 0.41, "HSE06-D3(BJ)": 0.27, "rev-vdW-DF2": 0.27, "RPBE": -0.29, "ωB97M-V on a cluster": 0.33}, "agreement": "The slab's 3 methods with dispersion agree on the sign, and span 0.14 eV, or 34% of r²SCAN+rVV10's value. RPBE, without dispersion, has the opposite sign to r²SCAN+rVV10.", "zero_point_term_to_add_eV": {"r²SCAN+rVV10": -0.1}}], "rate_constants": {"about": "log₁₀ of rates in s⁻¹ over one saddle at one site, by harmonic transition-state theory. Each takes its method's energies, and r²SCAN+rVV10's quantum vibrations of the atoms that the zero-point terms cover, with those under 50 cm⁻¹ raised to that. The spread is that of the methods with dispersion. It isn't the whole error, since tunnelling, other paths, anharmonic motion and the other atoms' entropy are left out. None is given where a barrier is too low for the theory, or from a molecule that the method binds by under 3kT. They haven't been checked against measurements, and aren't rates of growth or etching.", "tables": [{"of": "From the adsorbed complex over saddle 1. The molecule can desorb instead, so this doesn't rank gases by how readily they react.", "rates": [{"celsius": 25, "log10_per_second": {"r²SCAN+rVV10": 3.4, "HSE06-D3(BJ)": 2.4, "rev-vdW-DF2": 1.9, "RPBE": -2.7, "ωB97M-V on a cluster": 3.9}, "spread_in_decades": 2.0}, {"celsius": 250, "log10_per_second": {"r²SCAN+rVV10": 7.2, "HSE06-D3(BJ)": 6.6, "rev-vdW-DF2": 6.3, "RPBE": 3.7, "ωB97M-V on a cluster": 7.4}, "spread_in_decades": 1.1}, {"celsius": 600, "log10_per_second": {"r²SCAN+rVV10": 9.1, "HSE06-D3(BJ)": 8.7, "rev-vdW-DF2": 8.6, "RPBE": 7.0, "ωB97M-V on a cluster": 9.3}, "spread_in_decades": 0.7}]}, {"of": "Backwards from the path's end over saddle 1. The molecule can desorb instead, so this doesn't rank gases by how readily they react.", "rates": [{"celsius": 25, "log10_per_second": {"r²SCAN+rVV10": -4.9, "HSE06-D3(BJ)": -3.2, "rev-vdW-DF2": -2.4, "RPBE": null, "ωB97M-V on a cluster": -7.1}, "spread_in_decades": 4.7}, {"celsius": 250, "log10_per_second": {"r²SCAN+rVV10": 3.0, "HSE06-D3(BJ)": 3.9, "rev-vdW-DF2": 4.3, "RPBE": null, "ωB97M-V on a cluster": 1.7}, "spread_in_decades": 2.6}, {"celsius": 600, "log10_per_second": {"r²SCAN+rVV10": 7.1, "HSE06-D3(BJ)": null, "rev-vdW-DF2": null, "RPBE": null, "ωB97M-V on a cluster": 6.4}}]}]}, "notes": ["In the adsorbed complex a proton is already shared or has passed to a base, and no other bond has changed. That is the lowest state found before the highest saddle.", "A separate search over sites and conformers found no product of this equation alone that lies more than 0.05 eV below this path's."], "states": {"about": "All of these are r²SCAN+rVV10's, unless a key names another method. An atom's number is its place in the cell, and a bonded neighbour is any atom within about 1.3 times the sum of the covalent radii, which at a saddle can be a mere contact. Energies count from the surface before the step, with any arriving gas far away. An imaginary wavenumber is from DFT's curvature along a direction that the optimiser's model gave, so its size is roughly a lower limit. Stiff vibrations are the harmonic ones above 1300 cm⁻¹, of the atoms around the reacting bonds alone. A slab's gap and edges are those of the whole thin slab at its k-points, surface states and underside included, so they aren't the material's own. Where a molecule has no bound empty level, its LUMO is a state of its box. The dipole is the whole cell's, and is positive where its positive end is on top. Bader's charges are from VASP's smooth valence density, in basins that critic2 found, and in tests lay up to 0.23 e from those of our DFT code (about 6% of Si's, and 10% of H's). ", "in_order": [{"state": "the surface before the step", "is": "a minimum", "lengths_Å": {"Zr85–N99": 2.06}, "stiff_vibrations_per_cm": [3350, 3405], "bonded_neighbours_Å": {"Zr85": "F157 1.98, N79 2.05, N99 2.06, N94 2.06, N100 2.63", "N99": "H132 1.03, Si72 1.72, Zr85 2.06"}, "bader_charges_e": {"Zr85": 2.49, "N99": -1.79}, "gap_eV": {"r²SCAN+rVV10": 3.83, "HSE06-D3(BJ)": 4.34}, "band_edges_from_the_vacuum_eV": {"r²SCAN+rVV10": {"highest_filled": -4.55, "lowest_empty": -0.72}, "HSE06-D3(BJ)": {"highest_filled": -5.15, "lowest_empty": -0.8}}, "dipole_e_Å": 0.5, "angles_deg": {"Zr85–N99–Si72": 133}}, {"state": "the first arriving gas", "is": "a molecule of HF", "lengths_Å": {"F158–H159": 0.92}, "stiff_vibrations_per_cm": [4055], "bonded_neighbours_Å": {"F158": "H159 0.92", "H159": "F158 0.92"}, "bader_charges_e": {"F158": -0.77, "H159": 0.77}, "homo_lumo_gap_eV": {"r²SCAN+rVV10": 9.72, "HSE06-D3(BJ)": 10.73}}, {"state": "the second arriving gas", "is": "a molecule of H₂O", "lengths_Å": {"O160–H161": 0.96}, "stiff_vibrations_per_cm": [1629, 3778, 3882], "bonded_neighbours_Å": {"O160": "H161 0.96, H162 0.96", "H161": "O160 0.96"}, "bader_charges_e": {"O160": -1.25, "H161": 0.62}, "homo_lumo_gap_eV": {"r²SCAN+rVV10": 7.19, "HSE06-D3(BJ)": 7.95}}, {"state": "the adsorbed complex", "is": "a minimum off the path, the lowest that was found before the step's heavy atoms react, which may lie at another site", "energy_eV": -1.5, "lengths_Å": {"O160–H159": 3.77, "F158–H159": 1.2, "O160–H161": 0.96, "H159–N150": 1.23, "H162–F157": 1.69}, "stiff_vibrations_per_cm": [1384, 1467, 1660, 3334, 3379, 3431, 3845], "bonded_neighbours_Å": {"N150": "H156 1.02, H153 1.03, H159 1.23, Si93 1.79", "F157": "Zr85 2.02", "F158": "H159 1.20", "H159": "F158 1.20, N150 1.23", "O160": "H161 0.96, H162 0.98", "H161": "O160 0.96", "H162": "O160 0.98"}, "bader_charges_e": {"N150": -1.63, "F157": -0.79, "F158": -0.81, "H159": 0.62, "O160": -1.32, "H161": 0.64, "H162": 0.68, "sum over the atoms from the gas": -0.18}, "gap_eV": {"r²SCAN+rVV10": 3.68, "HSE06-D3(BJ)": 4.61}, "dipole_e_Å": 0.32, "other_bonds_since_the_reactants": "N150–H159 formed"}, {"state": "the path's start", "is": "a minimum", "energy_eV": -1.41, "lengths_Å": {"Zr85–F158": 3.04, "O160–H159": 1.59, "N99–H161": 2.64, "F158–H159": 0.96, "O160–H161": 1.02, "Zr85–N99": 2.08}, "stiff_vibrations_per_cm": [1673, 2720, 3182, 3291, 3306, 3429], "bonded_neighbours_Å": {"Zr85": "F157 2.02, N79 2.06, N99 2.08, N94 2.10, N103 2.82, O160 2.40", "N99": "H132 1.03, Si72 1.70, Zr85 2.08", "F158": "H159 0.96", "H159": "F158 0.96", "O160": "H162 0.99, H161 1.02, Zr85 2.40", "H161": "O160 1.02"}, "bader_charges_e": {"Zr85": 2.54, "N99": -1.83, "F158": -0.82, "H159": 0.77, "O160": -1.38, "H161": 0.66, "sum over the atoms from the gas": -0.09}, "gap_eV": {"r²SCAN+rVV10": 3.85, "HSE06-D3(BJ)": 4.38}, "dipole_e_Å": 0.34, "other_bonds_since_the_reactants": "Zr85–O160 formed"}, {"state": "saddle 1", "is": "a saddle", "energy_eV": -0.99, "lengths_Å": {"Zr85–F158": 3.3, "O160–H159": 1.58, "N99–H161": 1.5, "F158–H159": 0.96, "O160–H161": 1.08, "Zr85–N99": 2.22}, "angles_deg": {"H159–F158–Zr85": 55, "N99–Zr85–F158": 73, "F158–H159–O160": 157, "H161–O160–H159": 106, "O160–H161–N99": 144, "Zr85–N99–H161": 72}, "imaginary_wavenumber_per_cm": 353, "stiff_vibrations_per_cm": [1469, 2051, 3174, 3263, 3344, 3441], "bonded_neighbours_Å": {"Zr85": "F157 2.00, N79 2.06, N94 2.06, N99 2.22, N100 2.56, O160 2.33", "N99": "H132 1.03, Si72 1.72, Zr85 2.22", "F158": "H159 0.96", "H159": "F158 0.96", "O160": "H162 0.99, H161 1.08, Zr85 2.33", "H161": "O160 1.08"}, "bader_charges_e": {"Zr85": 2.53, "N99": -1.79, "F158": -0.82, "H159": 0.77, "O160": -1.36, "H161": 0.6}, "gap_eV": {"r²SCAN+rVV10": 3.74, "HSE06-D3(BJ)": 4.51}, "dipole_e_Å": 0.21}, {"state": "intermediate 1", "is": "a minimum", "energy_eV": -1.96, "lengths_Å": {"Zr85–F158": 3.79, "O160–H159": 1.44, "N99–H161": 1.03, "F158–H159": 1.0, "O160–H161": 2.22, "Zr85–N99": 2.32}, "stiff_vibrations_per_cm": [1618, 2553, 3196, 3234, 3444, 3760], "bonded_neighbours_Å": {"Zr85": "F157 2.02, N94 2.08, N79 2.09, N99 2.32, N100 2.62, N103 2.81, O160 2.15", "N99": "H161 1.03, H132 1.03, Si72 1.76, Zr85 2.32", "F158": "H159 1.00", "H159": "F158 1.00", "O160": "H162 0.97, Zr85 2.15", "H161": "N99 1.03"}, "bader_charges_e": {"Zr85": 2.56, "N99": -1.72, "F158": -0.83, "H159": 0.74, "O160": -1.31, "H161": 0.5}, "gap_eV": {"r²SCAN+rVV10": 3.67, "HSE06-D3(BJ)": 4.66}, "dipole_e_Å": 0.07, "other_bonds_since_the_reactants": "Zr85–O160 formed"}, {"state": "saddle 2", "is": "a saddle", "energy_eV": -1.92, "lengths_Å": {"Zr85–F158": 2.9, "O160–H159": 1.34, "N99–H161": 1.03, "F158–H159": 1.04, "O160–H161": 2.26, "Zr85–N99": 2.31}, "angles_deg": {"H159–F158–Zr85": 58, "N99–Zr85–F158": 76, "F158–H159–O160": 162, "H161–O160–H159": 86, "O160–H161–N99": 104, "Zr85–N99–H161": 106}, "stiff_vibrations_per_cm": [1310, 1623, 1963, 3165, 3250, 3454, 3780], "bonded_neighbours_Å": {"Zr85": "F157 2.01, N94 2.08, N79 2.09, N99 2.31, N100 2.66, N103 2.84, O160 2.20", "N99": "H161 1.03, H132 1.03, Si72 1.76, Zr85 2.31", "F158": "H159 1.04", "H159": "F158 1.04", "O160": "H162 0.96, Zr85 2.20", "H161": "N99 1.03"}, "bader_charges_e": {"Zr85": 2.56, "N99": -1.71, "F158": -0.82, "H159": 0.71, "O160": -1.3, "H161": 0.49}, "gap_eV": {"r²SCAN+rVV10": 3.72, "HSE06-D3(BJ)": 4.57}, "dipole_e_Å": 0.18}, {"state": "the path's end", "is": "a minimum", "energy_eV": -2.18, "lengths_Å": {"Zr85–F158": 2.14, "O160–H159": 0.99, "N99–H161": 1.03, "F158–H159": 1.59, "O160–H161": 2.46, "Zr85–N99": 2.32}, "stiff_vibrations_per_cm": [1568, 1622, 3176, 3208, 3220, 3456, 3769], "bonded_neighbours_Å": {"Zr85": "F157 2.01, F158 2.14, N94 2.06, N79 2.15, N99 2.32, N100 2.61, O160 2.52", "N99": "H161 1.03, H132 1.03, Si72 1.76, Zr85 2.32", "F158": "Zr85 2.14", "H159": "O160 0.99", "O160": "H162 0.97, H159 0.99, Zr85 2.52", "H161": "N99 1.03"}, "bader_charges_e": {"Zr85": 2.6, "N99": -1.71, "F158": -0.8, "H159": 0.69, "O160": -1.34, "H161": 0.48}, "gap_eV": {"r²SCAN+rVV10": 3.83, "HSE06-D3(BJ)": 4.36}, "dipole_e_Å": 0.43, "other_bonds_since_the_reactants": "Zr85–O160 formed"}, {"state": "the surface after the step", "is": "a minimum", "lengths_Å": {"Zr85–F158": 2.01, "N99–H161": 1.03, "Zr85–N99": 2.3}, "stiff_vibrations_per_cm": [1632, 3212, 3271, 3453], "bonded_neighbours_Å": {"Zr85": "F157 2.00, F158 2.01, N79 2.10, N94 2.12, N99 2.30, N103 2.76, N100 2.79", "N99": "H161 1.03, H132 1.03, Si72 1.75, Zr85 2.30", "F158": "Zr85 2.01", "H161": "N99 1.03"}, "bader_charges_e": {"Zr85": 2.6, "N99": -1.72, "F158": -0.77, "H161": 0.49}, "gap_eV": {"r²SCAN+rVV10": 3.81, "HSE06-D3(BJ)": 4.49}, "band_edges_from_the_vacuum_eV": {"r²SCAN+rVV10": {"highest_filled": -4.74, "lowest_empty": -0.93}, "HSE06-D3(BJ)": {"highest_filled": -5.35, "lowest_empty": -0.86}}, "dipole_e_Å": 0.34}, {"state": "the leaving gas", "is": "a molecule of H₂O", "lengths_Å": {"O160–H159": 0.96}, "stiff_vibrations_per_cm": [1628, 3777, 3881], "bonded_neighbours_Å": {"H159": "O160 0.96", "O160": "H159 0.96, H162 0.96"}, "bader_charges_e": {"H159": 0.6, "O160": -1.24}, "homo_lumo_gap_eV": {"r²SCAN+rVV10": 7.2, "HSE06-D3(BJ)": 7.96}}]}, "structures": {"about": "Positions in Å of the reacting groups and the atoms that hold them, with the vacuum along +z. The minima and saddles are r²SCAN+rVV10's. The slab is periodic in its plane, so two bonded atoms may be printed a cell apart.", "the path's start": "Si72 -1.16 2.44 11.58; N79 1.97 1.30 11.47; Zr85 1.66 1.80 13.45; N94 2.21 3.81 13.29; N99 -0.27 2.45 13.03; N100 4.52 2.43 12.92; N103 2.16 -0.94 12.97; H132 -0.50 3.27 13.59; F157 2.96 1.26 14.90; F158 0.72 2.63 16.22; H159 0.67 1.70 16.00; O160 0.39 0.49 15.01; H161 -0.61 0.56 14.84; H162 0.59 -0.48 15.03", "saddle 1": "Si72 -1.14 2.40 11.60; N79 2.01 1.29 11.45; Zr85 1.95 1.84 13.43; N94 2.24 3.88 13.30; N99 -0.19 2.30 13.03; N100 4.39 2.39 12.89; N103 2.21 -0.96 12.95; H132 -0.49 3.06 13.66; F157 3.08 1.25 14.96; F158 0.57 2.63 16.32; H159 0.54 1.75 15.92; O160 0.45 0.68 14.77; H161 -0.13 1.13 13.98; H162 0.46 -0.31 14.76", "saddle 2": "Si72 -1.19 2.43 11.55; N79 1.95 1.29 11.49; Zr85 1.88 1.80 13.52; N94 2.20 3.84 13.27; N99 -0.28 2.47 13.06; N100 4.40 2.40 12.90; N103 2.18 -0.97 12.97; H132 -0.35 3.42 13.46; F157 3.18 1.11 14.89; F158 0.90 2.85 16.04; H159 0.69 1.88 15.72; O160 0.58 0.77 14.97; H161 -0.88 1.95 13.71; H162 1.15 0.11 15.37", "the path's end": "Si72 -1.17 2.41 11.55; N79 1.96 1.31 11.52; Zr85 1.93 1.88 13.59; N94 2.24 3.88 13.20; N99 -0.26 2.42 13.06; N100 4.40 2.40 12.92; N103 2.17 -1.01 12.96; H132 -0.33 3.37 13.48; F157 3.18 0.90 14.82; F158 1.21 2.67 15.44; H159 0.75 1.16 15.65; O160 0.53 0.38 15.07; H161 -0.86 1.90 13.72; H162 1.20 -0.29 15.23"}, "run_times": ["search for the lowest product with the learned potential PET-MAD and D3(BJ), 4 runs (159 to 162 atoms): 383 to 662 s each on 16 vCPUs (AMD EPYC).", "search for the step's paths with the learned potential PET-MAD and D3(BJ) (162 atoms): 6,786 s on 16 vCPUs (Intel Xeon).", "starts for a second search with the learned potential PET-MAD and D3(BJ) (162 atoms): 416 s on 8 vCPUs (AMD EPYC).", "searches for saddles and their ends with a learned potential, and not DFT (162 atoms): 185 s on one shared H100.", "single points on a second search's paths with the learned potential PET-MAD and D3(BJ) (162 atoms): 199 s on 4 vCPUs (AMD EPYC).", "first guesses at the step's saddles with the learned potential PET-MAD and D3(BJ) (159 atoms): 514 s on 16 vCPUs (AMD EPYC).", "relaxations with a learned potential, and not DFT (159 atoms): 33 s on one shared H100.", "checks of the proposed structures with the learned potential PET-MAD and D3(BJ) (159 atoms): 31 s on 8 vCPUs (AMD EPYC).", "search for adsorbed complexes with the learned potential PET-MAD and D3(BJ), 3 runs (162 atoms): 572 to 1,060 s each on 16 vCPUs (AMD EPYC, Intel Xeon).", "single points of a molecule or a capped cluster in HSE06-D3(BJ), ωB97M-V, r²SCAN+rVV10, in a triple-zeta basis, in PySCF (38 atoms): 662 s on 16 vCPUs (Intel Xeon).", "single points of a molecule or a capped cluster in HSE06-D3(BJ), ωB97M-V, r²SCAN+rVV10, in a triple-zeta basis, in PySCF, 3 runs (2 to 3 atoms): 10 to 26 s each on 8 vCPUs (AMD EPYC).", "single points of a molecule or a capped cluster in HSE06-D3(BJ), ωB97M-V, r²SCAN+rVV10, in a triple-zeta basis, in PySCF, 7 runs (40 to 43 atoms): 370 to 579 s each on 32 vCPUs (AMD EPYC, Intel Xeon)."]}